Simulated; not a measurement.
{"formula": "KIO3", "space_group": "R3m", "property": "formation and cohesive energy", "units": {"formation energy": "eV per atom", "cohesive energy": "eV per atom"}, "notes": ["These energies are for 0 K, without zero-point motion, and without spin–orbit coupling unless their method names it.", "The starting structure is a calculated one from the Materials Project, with 5 atoms in the primitive cell.", "At room temperature the crystal is triclinic, so a measurement may be of that form and not of this one.", "A method without structure_from relaxed the crystal itself. Its time sums all of its runs on this crystal, with any search of magnetic orders. A method with structure_from starts from that ground state, whose runs its time leaves out, and so does one with relaxed_again_from, which then relaxes the crystal by its own method. Runs on elements and free atoms, which many crystals share, are mostly left out too. Machines differ, so like runs' times can differ severalfold. K-points are counted before symmetry."], "calculated": {"the local density approximation": [{"method": "LDA", "program": "dft", "notes": ["Its PAW files were made for PBE, and in tests two programs' LDA formation energies typically differed by 0.01 eV per atom, and by 0.02 in oxides."], "values": {"formation energy": -1.2}, "vCPU_hours": 0.018, "longest_run": "LDA relaxation (5 atoms, 108 k-points, 8 steps): 6 s on 4 vCPUs (AMD EPYC)"}], "GGAs": [{"method": "BLYP", "program": "dft", "values": {"formation energy": -0.883}, "vCPU_hours": 0.051, "longest_run": "BLYP relaxation (5 atoms, 108 k-points, 14 steps): 17 s on 4 vCPUs (AMD EPYC)"}, {"method": "PBE", "program": "dft", "values": {"formation energy": -0.915}, "vCPU_hours": 0.039, "longest_run": "PBE relaxation (5 atoms, 108 k-points, 11 steps): 10 s on 4 vCPUs (AMD EPYC)"}, {"method": "PBEsol", "program": "dft", "values": {"formation energy": -0.992}, "vCPU_hours": 0.018, "longest_run": "PBEsol single point with band energies (5 atoms, 108 k-points, bands at 101 k-points): 5 s on 4 vCPUs (AMD EPYC)"}, {"method": "revPBE", "program": "dft", "caution": "Some of these results are doubtful; see the notes after them.", "values": {"formation energy": -0.793}, "vCPU_hours": 0.052, "longest_run": "revPBE relaxation (5 atoms, 108 k-points, 8 steps): 16 s on 4 vCPUs (AMD EPYC)", "notes_on_the_results": {"notes": ["Its relaxation moved far from the starting structure, so its bonding may differ from the real crystal's."]}}, {"method": "RPBE", "program": "dft", "caution": "Some of these results are doubtful; see the notes after them.", "values": {"formation energy": -0.792}, "vCPU_hours": 0.049, "longest_run": "RPBE relaxation (5 atoms, 108 k-points, 13 steps): 13 s on 4 vCPUs (AMD EPYC)", "notes_on_the_results": {"notes": ["Its relaxation moved far from the starting structure, so its bonding may differ from the real crystal's."]}}], "GGAs with dispersion forces": [{"method": "PBE+D3", "program": "dft", "values": {"formation energy": -1.0}, "vCPU_hours": 0.023, "longest_run": "PBE+D3 relaxation (5 atoms, 108 k-points, 7 steps): 6 s on 4 vCPUs (AMD EPYC)"}, {"method": "revPBE+D3", "program": "dft", "values": {"formation energy": -0.952}, "vCPU_hours": 0.024, "longest_run": "revPBE+D3 relaxation (5 atoms, 108 k-points, 7 steps): 6 s on 4 vCPUs (AMD EPYC)"}], "meta-GGAs": [{"method": "r²SCAN", "program": "dft", "values": {"formation energy": -0.986, "cohesive energy": 3.11}, "vCPU_hours": 0.039, "longest_run": "r²SCAN relaxation (5 atoms, 108 k-points, 8 steps): 11 s on 4 vCPUs (AMD EPYC)"}, {"method": "r²SCAN+D3", "program": "dft", "values": {"formation energy": -1.029}, "vCPU_hours": 0.037, "longest_run": "r²SCAN+D3 relaxation (5 atoms, 108 k-points, 6 steps): 9 s on 4 vCPUs (AMD EPYC)"}, {"method": "r²SCAN+D4", "program": "dft", "values": {"formation energy": -1.019}, "vCPU_hours": 0.033, "longest_run": "r²SCAN+D4 relaxation (5 atoms, 108 k-points, 5 steps): 8 s on 4 vCPUs (AMD EPYC)"}, {"method": "r²SCAN+rVV10", "program": "dft", "values": {"formation energy": -1.041, "cohesive energy": 3.23}, "vCPU_hours": 0.064, "longest_run": "r²SCAN+rVV10 relaxation (5 atoms, 108 k-points, 8 steps): 22 s on 4 vCPUs (AMD EPYC)"}, {"method": "r²SCAN+rVV10, corrected for spin–orbit coupling", "program": "dft", "structure_from": "r²SCAN+rVV10", "spin_orbit_shift_from": {"formation energy": "r²SCAN+rVV10+SOC"}, "values": {"formation energy": -1.029}, "vCPU_hours": 0.08, "longest_run": "r²SCAN+rVV10+SOC single point with band energies (5 atoms, 80 k-points, with a search for the band edges over many further k-points): 15 s on 16 vCPUs (AMD EPYC)"}, {"method": "r²SCAN, corrected for spin–orbit coupling", "program": "dft", "structure_from": "r²SCAN", "spin_orbit_shift_from": {"formation energy": "r²SCAN+SOC"}, "values": {"formation energy": -0.974}, "vCPU_hours": 0.052, "longest_run": "r²SCAN+SOC single point with band energies (5 atoms, 80 k-points, bands at 8 k-points): 11 s on 4 vCPUs (AMD EPYC)"}], "hybrid functionals": [{"method": "B3LYP", "program": "dft", "values": {"formation energy": -0.872}, "vCPU_hours": 0.68, "longest_run": "B3LYP relaxation (5 atoms, 32 k-points, 9 steps): 2.1 min on 16 vCPUs (Intel Xeon)"}, {"method": "HSE06", "program": "dft", "values": {"formation energy": -0.848}, "vCPU_hours": 0.36, "longest_run": "HSE06 single point with band energies (5 atoms, 50 k-points, bands at 1 k-point): 40 s on 16 vCPUs (AMD EPYC)"}, {"method": "HSE06+D3", "program": "dft", "values": {"formation energy": -0.946}, "vCPU_hours": 0.27, "longest_run": "HSE06+D3 relaxation (5 atoms, 54 k-points, 6 steps): 26 s on 16 vCPUs (Intel Xeon)"}, {"method": "HSEsol", "program": "dft", "values": {"formation energy": -0.917}, "vCPU_hours": 0.2, "longest_run": "HSEsol relaxation (5 atoms, 32 k-points, 7 steps): 30 s on 16 vCPUs (AMD EPYC)"}, {"method": "PBE0", "program": "dft", "values": {"formation energy": -0.856}, "vCPU_hours": 0.22, "longest_run": "PBE0 relaxation (5 atoms, 32 k-points, 8 steps): 33 s on 16 vCPUs (AMD EPYC)"}, {"method": "r²SCAN0", "program": "dft", "values": {"formation energy": -0.902}, "vCPU_hours": 0.24, "longest_run": "r²SCAN0 relaxation (5 atoms, 32 k-points, 7 steps): 37 s on 16 vCPUs (Intel Xeon)"}, {"method": "r²SCANh", "program": "dft", "values": {"formation energy": -0.951}, "vCPU_hours": 0.2, "longest_run": "r²SCANh relaxation (5 atoms, 32 k-points, 5 steps): 31 s on 16 vCPUs (Intel Xeon)"}, {"method": "HSE06, corrected for spin–orbit coupling", "program": "dft", "structure_from": "HSE06", "spin_orbit_shift_from": {"formation energy": "r²SCAN+SOC"}, "values": {"formation energy": -0.836}, "vCPU_hours": 0.38, "longest_run": "HSE06+SOC single point with band energies (5 atoms, 50 k-points, bands at 1 k-point): 70 s on 16 vCPUs (Intel Xeon)"}]}}